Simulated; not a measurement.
{"property": "capture of carriers at a defect's level", "host": "monoclinic HfO₂", "formula": "HfO2", "space_group": "P2_1/c", "defect": "an interstitial Ru", "symbol": "Ru_i", "level": "(0/-1)", "method": "Every value is calculated by DFT, and not measured, in our plane-wave PAW DFT code. Each is under its method's name: the screened hybrid HSE06; DD-r²SCAN, which is r²SCAN with a share of 1/ε∞ = 0.22 of unscreened exact exchange; the middle-range hybrid HISS; or plain r²SCAN, whose gap is too narrow. The cell has 144 sites, on r²SCAN's lattice, with one mean-value k-point and smooth cutoffs centred on 510 eV (HSE06 and HISS) and 540 eV (DD-r²SCAN and r²SCAN). Each charge's start came from a search of many sites, shapes and spins in r²SCAN and HSE06. HSE06 relaxed those starts. To find two states that a downhill path joins, one charge's structure is then given the other charge and relaxed. Each method relaxed both states at those spins, and followed each along the line through the minima, with closed shells kept unpolarised. Lower electronic states were searched for at both minima's structures, and not at the other points. The points take a looser SCF tolerance than the default, which moved a test's energy by under 0.2 meV. Where the carrier leaves its orbital on the defect, the difference of the two curves is extended as a straight line. Levels have Kumagai and Oba's correction (Phys. Rev. B 89, 195205), and count from that method's own band edges. The ions beyond the cell are added, as a second vibration that a point charge displaces, to the relaxation energies, Huang–Rhys factors, light, barriers and cross-sections. Cross-sections follow Alkauskas, Yan and Van de Walle (Phys. Rev. B 90, 075202), on each method's anharmonic curves. All take HSE06's electron–phonon coupling with the bands within 26 meV of the edge, uncorrected for the cell's charge, and a point charge's Sommerfeld factor at HSE06's harmonic mean mass. That analysis is by our own code. There is no spin–orbit coupling, dispersion term, vibrational entropy or narrowing of the gap by vibrations.", "lab_check": {"result": "This kind missed most of the marks that were set before it was compared with measurements. Only its levels passed. The figures are HSE06's, mostly for Si, Ge and GaN, and no gate oxide or silicon nitride was checked.", "levels": "Passed in HSE06 and DD-r²SCAN, and missed in the other two. 55 of 57 were found, and missed by 0.13 eV on average (10% of the gap), and by up to 0.67. DD-r²SCAN's missed by 0.13, HISS's by 0.18 and r²SCAN's by 0.28. Differences within a host missed by 0.14 eV, which is 90% of their mean size, though those over 0.2 eV had the right sign in 93% of pairs. The only three in oxides (Ga₂O₃ and ZnO) were all about 0.4 eV too shallow (34 to 71% of their depth). HSE06's gaps of GaN and AlN are 8% too narrow, and the other hybrids' 5 to 16% too wide. Oxides' gaps may be further off.", "relaxation_energies": "Missed. 20 were too large by 0.17 eV on average (53% of the measured mean), as an offset and not a factor, and the other hybrids' were larger still. In GaN about 0.07 eV of that comes from how the measured ones are defined. Changes within a host were good to 28%, and those over 0.1 eV had the right sign in 96% of pairs. Ten phonon energies were 37% too low, largely as they leave out the ions beyond the cell.", "light": "Missed. All 16 energies were too low, by 0.45 eV on average (17%; DD-r²SCAN's missed by 12% and HISS's by 11%) and by up to 1.3 in ZnO, though changes over 0.2 eV within a host all had the right sign. Ten widths in GaN were within 11% on average, but their order was unreliable.", "cross_sections": "Missed badly. 30 of 44 got a value. The 16 that release under three times their relaxation energy were off by a median factor of 10, and by up to 10⁵. The other 14 were off by a median factor of about 6,000, and by up to 10¹⁰ or more, nearly all too low, as were all 7 at attractive centres.", "barriers": "Missed. The cross-sections' own had a value for only 11, which missed by 0.02 eV on average, or as much as their size. Of the 16 classical barriers on the curves, 8 were under 0.1 eV, and the rest were 0.12 to 2.3 eV. So a high barrier or a small cross-section here doesn't show that the real capture is slow."}, "known_error": "A random sample, of 69 levels of 25 defects, was repeated in HSE06 in a cell about twice as large, at one k-point. In gaps over 2 eV the levels moved by 0.3% of the gap on average, the relaxation energies by 1.5% of their mean and the barriers by 5% of theirs. In narrower gaps those were 1.3%, 7% and 27%, the last mostly in a few cases. Cross-sections typically moved under twofold, but at worst by over 10⁵ (in Ge). By the later, fuller set of those repeats, about one in nine distances between the minima, and one in seven Huang–Rhys factors, moved by 10% or more. Searching 26 crossings in all coordinates changed their barriers by about 20% of their mean, and lowered 5 by over 0.1 eV. In a small cell, VASP's HSE06 repeated 172 sums of the two relaxation energies to 0.3% of their mean in the wider gaps, and to 0.5% in the narrower. In one more it ended in another electronic state, and was 55% higher. A barrier that rests on an extended curve is rough. Searching 47 defects again, with three times the random moves, found a state that was over 0.1 eV lower at 5 of their 154 stable charges (3%), all in oxides.", "definitions": "Q is the mass-weighted distance along the straight line from the higher charge's minimum (x = 0) to the lower's (x = 1). A charge's relaxation energy is its energy at the other's structure above its own minimum. Its phonon energy is from the cell's curvature along Q about that minimum, and its Huang–Rhys factor counts the phonons in its relaxation. A barrier on the curves is the least classical energy at which the two states meet, with the carrier at its band's edge. Tunnelling or a crossing off the line can make a real activation energy far lower, and a repulsive centre's field adds to it. Marcus's is (released − λ)²/4λ, for the mean relaxation energy λ, where the two are within twofold. A capture is inverted if it releases more than the final charge's relaxation energy. Light's energies are vertical ones, between the level and that band's edge. They're given where they lie in the gap and both charges keep the carrier on the defect, and don't show that it glows. A width is at half height, for a Gaussian. It takes one vibration along the line for all those in the cell, and so is narrower than they would give wherever soft and stiff ones both take part. A cross-section is for direct capture by many phonons alone, into one final structure, and is the coefficient over √(3kT/m), with the density-of-states mass. It leaves out capture through excited or hydrogen-like states, other vibrations, Auger capture and light, so a real one can be far larger. The carrier is taken to be in its band, though many oxides trap holes by themselves. A host's atom between the sites, with an empty site beside it, has sometimes just swung aside by about 1 Å, with its bonds whole. A small v is a vacancy.", "notes_with_values_in_HSE06_unless_they_name_another_method": ["In this host HSE06 traps a hole with no defect, about 0.11 eV from its band's edge. So a defect binds one only by as much as its level is deeper than that.", "Some of these results are doubtful; see the notes after them."], "band_gap_eV": {"HSE06": 5.72, "DD-r²SCAN": 6.58, "HISS": 6.58, "r²SCAN": 4.59}, "level_above_valence_band_eV": {"HSE06": 5.45, "DD-r²SCAN": 6.01, "HISS": 6.26, "r²SCAN": 4.56}, "distance_between_the_minima_u½Å": {"HSE06": 2.08, "DD-r²SCAN": 2.08, "HISS": 1.8, "r²SCAN": 4.48}, "longest_move_of_an_atom_Å": {"HSE06": 0.1, "DD-r²SCAN": 0.1, "HISS": 0.09, "r²SCAN": 0.37}, "part_of_each_relaxation_energy_from_ions_beyond_the_cell_eV": 0.28, "states": [{"charge": 0, "net_spin_μB": 0, "structure_in_HSE06": "One Ru lies between the sites, with 4 O at 2.08 to 2.10 Å and 3 Hf at 2.46 to 2.85 Å.", "relaxation_energy_eV": {"HSE06": 0.58, "DD-r²SCAN": 0.62, "HISS": 0.63, "r²SCAN": 0.5}, "phonon_energy_meV": {"HSE06": 24, "DD-r²SCAN": 25, "HISS": 30, "r²SCAN": 12}, "Huang_Rhys_factor": {"HSE06": 16.0, "DD-r²SCAN": 17.0, "HISS": 15.0, "r²SCAN": 21.0}}, {"charge": -1, "net_spin_μB": 1, "structure_in_HSE06": "One Ru lies between the sites, with 4 O at 2.09 to 2.10 Å and 4 Hf at 2.48 to 2.85 Å.", "relaxation_is_a_rough_one_from_an_extended_curve_in": "HSE06 and r²SCAN", "relaxation_energy_eV": {"HSE06": 0.52, "DD-r²SCAN": 0.54, "HISS": 0.55, "r²SCAN": 0.44}, "phonon_energy_meV": {"HSE06": 22, "DD-r²SCAN": 24, "HISS": 28, "r²SCAN": 12}, "Huang_Rhys_factor": {"HSE06": 14.0, "DD-r²SCAN": 14.0, "HISS": 13.0, "r²SCAN": 17.0}}], "electron_capture": {"reaction": "Ru_i(0) + e⁻ → Ru_i(-1)", "centre": "neutral", "energy_released_eV": {"HSE06": 0.27, "DD-r²SCAN": 0.57, "HISS": 0.31, "r²SCAN": 0.02}, "barrier_rests_on_an_extended_curve_in": "HSE06, DD-r²SCAN and r²SCAN", "barrier_on_the_curves_eV": {"HSE06": 0.03, "DD-r²SCAN": 0.0, "HISS": 0.03}, "Marcus's_barrier_eV": {"HSE06": 0.04, "DD-r²SCAN": 0.0, "HISS": 0.03, "r²SCAN": 0.11}, "absorbed_light_that_frees_the_carrier_eV": {"HSE06": 0.85, "DD-r²SCAN": 1.19, "HISS": 0.95, "r²SCAN": 0.52}, "doubts_on_the_cross_section": "A value over 2.7e-14 cm² passes what s-wave scattering allows at 300 K, so it only shows that the capture is very fast.", "direct_multiphonon_cross_section_at_300_K_cm²": {"HSE06": 3.4e-14, "DD-r²SCAN": 1.1e-13, "HISS": 3e-14, "r²SCAN": 7.8e-15}, "its_range_among_the_hybrids_in_decades": 0.6, "in_HSE06": {"coupling_eV_per_u½Å": 0.082, "coupling_taken_at": "Ru_i(-1)", "Sommerfeld_factor_at_300_K": 1.0, "coefficient_at_300_K_cm³_per_s": 3.2e-07, "cross_section_cm²": {"150 K": 4.9e-14, "450 K": 2.8e-14}, "its_activation_energy_near_300_K_eV": -0.01}}, "hole_capture": {"reaction": "Ru_i(-1) + h⁺ → Ru_i(0)", "centre": "attractive", "energy_released_eV": {"HSE06": 5.45, "DD-r²SCAN": 6.01, "HISS": 6.26, "r²SCAN": 4.56}, "barrier_rests_on_an_extended_curve_in": "r²SCAN", "barrier_on_the_curves_eV": {"HSE06": "over 2.5", "DD-r²SCAN": "over 2.5", "HISS": "over 2.5", "r²SCAN": "over 2.5"}, "Marcus's_barrier_eV": {"HSE06": "over 2.5", "DD-r²SCAN": "over 2.5", "HISS": "over 2.5", "r²SCAN": "over 2.5"}, "emitted_light_eV": {"HSE06": 4.87, "DD-r²SCAN": 5.39, "HISS": 5.63, "r²SCAN": 4.06}, "its_width_at_0_K_eV": {"HSE06": 0.42, "DD-r²SCAN": 0.43, "HISS": 0.44, "r²SCAN": 0.38}, "absorbed_light_that_frees_the_carrier_eV": {"DD-r²SCAN": 6.55}, "doubts_on_the_cross_section": "In HSE06 the capture releases over three times its relaxation energy, where one vibration gives far too little, and other routes usually take over. The coupling along the line is very weak, as it is where symmetry forbids it, so other vibrations, or a band just past the edge, may carry the capture. An attractive centre often captures much faster through its hydrogen-like states.", "direct_multiphonon_cross_section_at_300_K_cm²": {"HSE06": "under 1e-24", "DD-r²SCAN": "under 1e-24", "HISS": "under 1e-24", "r²SCAN": "under 1e-24"}, "in_HSE06": {"coupling_eV_per_u½Å": 0.0005, "coupling_taken_at": "Ru_i(-1)", "Sommerfeld_factor_at_300_K": 15.0}}, "agreement_between_methods": {"the_level_lies": {"in the gap's upper half": "HSE06, DD-r²SCAN, HISS and r²SCAN"}, "the_lower_barrier_on_the_curves_is": {"the electron's": "HSE06, DD-r²SCAN, HISS and r²SCAN"}, "the_electron's_capture_is": {"not inverted": "HSE06, HISS and r²SCAN", "inverted": "DD-r²SCAN"}, "the_hole's_capture_is": {"inverted": "HSE06, DD-r²SCAN, HISS and r²SCAN"}, "range_of_λ_among_the_hybrids_as_percent_of_its_mean": 7}, "atoms_in_HSE06": {"orbital_that_takes_the_carrier": "By Löwdin's projections at x = 0.5 and one k-point, which can make like atoms differ, it has 12% on Hf2 (mostly d), 12% on Hf1 (mostly d), 11% on Hf4 (mostly d), 10% on Hf3 (mostly d), 6% on Hf5 (mostly d) and 6% on Hf6 (mostly d), and 9% on the half of the atoms that is furthest from the defect.", "bonds_and_near_distances_that_change_most_Å_from_0_to_-1": ["Hf4–Ru1 2.929 → 2.843", "O6–Hf8 2.180 → 2.124", "O7–Hf7 2.174 → 2.124", "Hf4–O10 2.141 → 2.185", "Hf3–O9 2.149 → 2.185", "Hf2–O8 2.120 → 2.152"], "columns": "atom | place at x = 0, in Å from the defect's middle | move to x = 1, in Å | moments at x = 0 and 1, in μB | Bader charges likewise", "nearest_atoms": ["Ru1 | 0.00 0.00 0.00 | 0.04 0.09 0.04 | 0.00 0.01 | 0.20 0.10", "O1 | 0.64 -1.77 -0.90 | -0.03 0.05 0.02 | 0.00 0.01 | -1.32 -1.33", "O2 | 0.07 1.01 -1.83 | 0.05 0.00 0.00 | 0.00 0.01 | -1.33 -1.33", "O3 | -0.02 -0.87 1.90 | -0.03 0.02 0.01 | 0.00 0.01 | -1.33 -1.33", "O4 | -0.51 1.83 0.90 | -0.04 0.05 0.05 | 0.00 0.01 | -1.33 -1.33", "Hf1 | 1.89 -0.08 -1.57 | 0.03 -0.01 0.00 | 0.00 0.11 | 2.63 2.58", "Hf2 | -1.82 0.26 1.68 | -0.03 -0.01 -0.03 | 0.00 0.11 | 2.65 2.58", "O5 | -2.44 -1.22 0.20 | -0.03 -0.04 0.01 | 0.00 0.02 | -1.40 -1.41", "Hf3 | 1.30 -2.29 1.08 | 0.01 0.05 -0.01 | 0.00 0.11 | 2.73 2.66", "Hf4 | -1.23 2.46 -1.02 | 0.00 -0.04 0.03 | 0.00 0.10 | 2.74 2.66", "O6 | -2.85 1.35 -0.03 | -0.09 0.01 0.02 | 0.00 0.03 | -1.41 -1.43", "O7 | 2.94 -1.18 0.11 | 0.07 -0.02 -0.03 | 0.00 0.03 | -1.41 -1.43", "O8 | -0.92 0.95 3.48 | -0.02 -0.01 0.01 | 0.00 0.00 | -1.36 -1.36", "Hf5 | -3.43 -0.15 -1.45 | 0.03 0.01 0.01 | 0.00 0.06 | 2.77 2.73", "Hf6 | 3.50 0.31 1.53 | -0.04 -0.01 -0.01 | 0.00 0.06 | 2.77 2.73", "Hf7 | 3.93 -2.73 -1.06 | 0.00 -0.01 -0.01 | 0.00 0.02 | 2.77 2.75", "O9 | 1.93 -3.75 2.52 | 0.01 0.01 0.00 | 0.00 0.00 | -1.41 -1.41", "Hf8 | -3.86 2.90 1.13 | 0.01 0.00 0.01 | 0.00 0.02 | 2.77 2.75", "O10 | -1.85 3.92 -2.45 | -0.01 -0.01 0.00 | 0.00 0.00 | -1.41 -1.41"]}, "curves_in_HSE06": {"columns": "x | Q in u½Å | the cell's energy in eV above its own minimum, of Ru_i(0) | of Ru_i(-1). Brackets mark a point that the curve leaves out, as one charge's electrons are changing their state there or before it, and a dash one that wasn't obtained.", "points": ["-2.96 | -6.15 | 2.606 | –", "-2.18 | -4.53 | 1.404 | –", "-1.43 | -2.97 | 0.601 | –", "-0.69 | -1.43 | 0.139 | (0.498)", "0.00 | 0.00 | 0.000 | (0.221)", "0.25 | 0.52 | 0.018 | 0.132", "0.50 | 1.04 | 0.074 | 0.061", "0.75 | 1.56 | 0.166 | 0.016", "1.00 | 2.08 | 0.297 | 0.000", "1.75 | 3.65 | 0.926 | 0.157", "2.46 | 5.11 | 1.844 | 0.617", "3.16 | 6.56 | 3.098 | 1.413", "3.87 | 8.05 | 4.759 | 2.612"]}, "host_crystal": {"primitive_cell_Å": ["5.1136 0.0000 -0.0068", "0.0000 5.1816 0.0000", "-0.8647 0.0000 5.2237"], "supercell_matrix": [[-1, 2, -1], [1, 2, 1], [2, -1, -1]], "nearest_image_Å": 12.4, "means_over_directions_in_r²SCAN": {"optical_permittivity": 4.55, "static_permittivity": 17.6, "mean_longitudinal_optical_phonon_meV": 83}, "masses_of_one_band_and_valley_in_HSE06": {"electron": {"density_of_states": 1.6, "harmonic_mean": 1.3}, "hole": {"density_of_states": 3.1, "harmonic_mean": 2.7}}}, "notes_on_the_results": {"notes_with_values_in_HSE06_unless_they_name_another_method": ["This Ru_i(-1) lies 0.39 eV above the lowest that was found at that charge, and so is metastable. The level between the two charges' lowest states is at 5.07 eV from the valence band's edge.", "Ru_i(-1) is never the lowest charge (a negative U), by at least 0.16 eV: 0 and -2 are equal at 4.91 eV from the valence band's edge."]}, "run_times": ["HSE06 relaxation and search for lower electronic states in our DFT code, 4 runs (145 atoms): 30 to 43 s each on one H200.", "HSE06 in our DFT code: both charges' relaxations, the points of both curves, and the searches for lower electronic states (145 atoms): 205 s on one H200.", "HSE06 relaxation of the perfect supercell, and band edges in the primitive cell, in our DFT code (144 atoms): 19 s on one H200.", "HSE06 electron–phonon couplings with the band edges in our DFT code (145 atoms): 147 s on one H200.", "DD-r²SCAN in our DFT code: both charges' relaxations, the points of both curves, and the searches for lower electronic states (145 atoms): 277 s on one H200.", "DD-r²SCAN relaxation of the perfect supercell, and band edges in the primitive cell, in our DFT code (144 atoms): 17 s on one H200.", "HISS in our DFT code: both charges' relaxations, the points of both curves, and the searches for lower electronic states (145 atoms): 260 s on one H200.", "HISS relaxation of the perfect supercell, and band edges in the primitive cell, in our DFT code (144 atoms): 49 s on one H200.", "r²SCAN in our DFT code: both charges' relaxations, the points of both curves, and the searches for lower electronic states (145 atoms): 1,216 s on 32 vCPUs (Intel Xeon).", "r²SCAN relaxation of the perfect supercell, and band edges in the primitive cell, in our DFT code (144 atoms): 20 s on 32 vCPUs (AMD EPYC)."]}